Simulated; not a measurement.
{"subject": "Diffusion of one Mo adatom on Cu(110) under 3% of biaxial compression", "series": ["Adatoms on Cu(110) under 3% of biaxial compression, in which the adatom changes", "Mo adatoms on Cu(110), under strain, in which the biaxial strain changes"], "substrate": "The cell has Cu₈₄ and one adatom, in 9.77 × 10.36 Å at 90°, and is 23.1 Å high. It was cut from the fcc crystal (a = 3.561 Å in r²SCAN+rVV10), with close-packed rows along x, and its lowest 36 atoms are held. The clean slab was relaxed in each semilocal method, also from one random shake, which found nothing lower by over 0.02 eV. No other reconstruction was tried, whatever the real face does.", "method": {"r²SCAN+rVV10": "Plane-wave PAW in the DFT code, with a cutoff of 450 eV (the middle of a smooth one), 3 × 3 k-points centred on Γ, Gaussian smearing of 0.15 eV extrapolated to zero, and a dipole correction. Spin is collinear, with a free moment. Each site and saddle is converged to 0.03 eV/Å on DFT's own forces, and each saddle's DFT curvature along its path is negative or nearly zero, unless a doubt says otherwise. Forces had an SCF tolerance of 1e-6 eV an atom, which is looser than the default. Each energy had the default, and the program's search for lower electronic states.", "PBEsol": "Converged in the same way at its own lattice constant (+0.1%), with a cutoff of 420 eV. Its points began at r²SCAN+rVV10's, and it had no search of its own for other sites or paths.", "RPBE": "Converged in the same way at its own lattice constant (+3.2%), with a cutoff of 420 eV. Its points began at r²SCAN+rVV10's, and it had no search of its own for other sites or paths.", "search": "The learned potential PET-MAD-S v1.6.0 and then PET-OMat-S v1.0.0, corrected to this case's 36 r²SCAN+rVV10 points, proposed the structures. From 6 unlike places it found 2 sites and traced 4 paths between sites, and 3 exchanges with one surface atom, of which DFT followed the lowest if it came within about 0.6 eV of the hops. Every energy here is DFT's, but which sites a saddle joins, and the stability of each point in other directions, rest on that corrected potential.", "left_out": "The energies have no zero-point or thermal part, and no spin–orbit coupling. The cell is neutral, and the surface has no defects but those named."}, "known_errors": ["No measurement on a strained, capped, alloyed or partly covered metal was compared. Against 87 measured barriers on flat faces, mostly of metals, r²SCAN+rVV10's median error is 26% (0.08 eV), more often too high than too low, which misses our mark of 20%. Between cases that share an adatom or a substrate and differ by over 0.1 eV, it has the right order in 169 of 186 pairs, with a mean error of 47% of the mean difference. The measurements have errors too, and those of different laboratories sometimes differ severalfold. On the 67 that all three have, the median errors are 25% in r²SCAN+rVV10, 26% in PBEsol and 19% in RPBE.", "Against 26 measured adsorption energies of metal atoms, nearly all on metals, r²SCAN+rVV10's median error is 26% (0.53 eV; always guessing the measured median gives 15%), and it binds too strongly in 21. That misses our mark of 10%.", "A harder search from other starts, begun on another potential, was made for 24 random cases of this sort. It changed none of 31 barriers by over 0.03 eV, and 2 more had a value in only one of the searches. Rearranged structures are only met by chance, and it met one over 0.1 eV below the usual search's lowest in 1 of those cases. In one its lowest site was 1.6 eV (20%) higher.", "In 15 random cases on flat metals, two more layers with a finer k-mesh and more vacuum changed barriers by a mean of 0.01 eV (2% of their mean size) and at most 0.03 eV, and adsorption energies by a mean of 0.04 eV (1% or less of their mean size) and at most 0.14 eV. In 1 case the larger cell gave no barrier. In one more the two cells' lowest sites were unlike structures, 2.8 eV apart.", "In 11 random cases on flat metals, a wider cell changed barriers by a mean of 0.01 eV (3% of their mean size) and at most 0.07 eV, and adsorption energies by a mean of 0.04 eV (1% of their mean size) and at most 0.11 eV. In one more the two cells' lowest sites were unlike structures, 1.1 eV apart."], "meanings": "An adsorption energy is from the clean slab and the free atom, and is negative where the atom binds. A barrier for hopping is the highest saddle on the lowest route that was found from the adatom's lowest site to a copy of it, less that site's energy. A structure counts as rearranged, and not as a site, if an atom of the slab has left its place, or if the adatom lies over 2 Å below where it would touch the slab from above (by covalent radii). In an exchange the adatom takes a surface atom's place, and that atom becomes the adatom. Its barrier also counts from the lowest site.", "doubts": ["Some of these results are doubtful; see the notes after them."], "energies_eV": {"barrier for hopping, in the easiest direction": {"r²SCAN+rVV10": 0.156, "PBEsol": 0.208}, "barrier for hopping, in any other direction": {"r²SCAN+rVV10": 1.256, "PBEsol": 1.819, "RPBE": 1.352}, "barrier for exchange with a surface atom": {"r²SCAN+rVV10": 0.018, "PBEsol": 0.039, "RPBE": 0.039}, "adsorption energy": {"r²SCAN+rVV10": -3.092, "PBEsol": -3.872, "RPBE": -2.739}, "adsorption energy in the rearranged structure": {"r²SCAN+rVV10": -3.301}}, "agreement_between_methods": ["The barrier for hopping spans 0.053 eV among these 3 methods, or 28% of their mean size.", "The adsorption energy spans 1.133 eV among these 3 methods, or 35% of their mean size.", "Of the easiest hop and exchange, exchange is lower in r²SCAN+rVV10, PBEsol and RPBE.", "They agree on the sign of each energy that more than one of them gives."], "rates_per_second": {"about": "At 25, 100, 250 and 400 °C, for crossing one copy of that saddle from the site that its barrier counts from, by transition-state theory with no tunnelling or recrossing. Every method takes r²SCAN+rVV10's prefactors, which treat the adatom alone, on a held slab, as a quantum harmonic oscillator. The prefactors haven't been checked against measurements, and an error of 0.1 eV in a barrier changes a rate 49-fold at 25 °C and 5.6-fold at 400 °C.", "hopping, in the easiest direction": {"prefactor": "8.1e12, 8.0e12, 8.0e12, 7.9e12 (assumed to be that for hopping in any other direction, so these rates may be tenfold off or more)", "note": "The barrier is under 3 kT from 400 °C in r²SCAN+rVV10. The motion is then no longer by separate hops, and the rate is only a scale.", "r²SCAN+rVV10": "1.9e10, 6.3e10, 2.5e11, 5.4e11", "PBEsol": "2.5e9, 1.2e10, 7.9e10, 2.2e11", "RPBE": "2.4e9, 1.2e10, 7.7e10, 2.2e11", "fastest_over_slowest": "7.9, 5.2, 3.2, 2.5"}, "hopping, in any other direction": {"prefactor": "8.1e12, 8.0e12, 8.0e12, 7.9e12 (from vibrations of 3.1, 4.1 and 4.3 THz at the site, and 1.8 and 3.7 THz across the saddle)", "r²SCAN+rVV10": "4.8e-9, 8.7e-5, 6.3e0, 3.1e3", "PBEsol": "1.5e-18, 2.2e-12, 2.4e-5, 1.9e-1", "RPBE": "1.1e-10, 4.4e-6, 7.5e-1, 6.0e2", "fastest_over_slowest": "3.3e9, 4.0e7, 2.7e5, 1.6e4"}, "exchange with a surface atom": {"prefactor": "8.1e12, 8.0e12, 8.0e12, 7.9e12 (assumed to be that for hopping in any other direction, so these rates may be tenfold off or more)", "note": "The barrier is under 3 kT from 25 °C in r²SCAN+rVV10, PBEsol and RPBE. The motion is then no longer by separate hops, and the rate is only a scale.", "r²SCAN+rVV10": "4.0e12, 4.6e12, 5.3e12, 5.8e12", "PBEsol": "1.8e12, 2.4e12, 3.4e12, 4.0e12", "RPBE": "1.8e12, 2.4e12, 3.4e12, 4.0e12", "fastest_over_slowest": "2.3, 1.9, 1.6, 1.4"}}, "routes_in_r²SCAN+rVV10": {"barrier for hopping, in the easiest direction": "The route runs along the close-packed rows. On the corrected potential the route has 2 moves, of 1.4 and 1.4 Å, and advances by (-2.4, 0.0) Å.", "barrier for hopping, in any other direction": "The route runs across the close-packed rows. On the corrected potential the route has 1 move, of 3.5 Å, and advances by (0.0, -3.5) Å.", "barrier for exchange with a surface atom": "On the corrected potential the Cu atom that is pushed out ends 3.8 Å from where the adatom was, across the close-packed rows."}, "sites_and_saddles_in_r²SCAN+rVV10": {"lowest site": {"nearest_neighbours_A": "2 Cu at 2.53, 2 Cu at 2.59, 2 Cu at 2.88, 2 Cu at 2.89", "height_over_the_clean_slab's_outermost_atom_A": 0.86, "most_displaced_atom_of_the_slab": "Cu, by 1.07 Å, with its neighbours 2 Cu at 2.39, 2 Cu at 2.51, 1 Mo at 2.59, 1 Cu at 2.66 Å", "adatom's_Bader_charge_e": 0.45, "adatom's_Hirshfeld_moment_muB": 3.0, "cell's_moment_muB": 3.31, "change_in_the_work_function_eV": 0.02, "atoms_around_the_adatom_A": "Mo 0.00 0.00 0.00; Cu 1.20 0.00 -2.22; Cu -1.20 0.00 -2.22; Cu 0.00 2.58 -0.23; Cu 0.00 -2.58 -0.23; Cu -2.25 1.62 -0.78; Cu 2.25 1.62 -0.78; Cu -2.25 -1.63 -0.78; Cu 2.25 -1.63 -0.78; Cu 0.00 1.76 -3.41; Cu 0.00 -1.76 -3.41; Cu -3.63 0.00 -2.04; Cu 3.63 0.00 -2.04"}, "saddle of the hop in the easiest direction": {"energy_over_the_lowest_site_eV": 0.156, "nearest_neighbours_A": "1 Cu at 2.47, 1 Cu at 2.48, 1 Cu at 2.59, 1 Cu at 2.72, 1 Cu at 2.83, 1 Cu at 2.88", "height_over_the_clean_slab's_outermost_atom_A": 1.27, "most_displaced_atom_of_the_slab": "Cu, by 0.73 Å", "adatom's_Bader_charge_e": 0.4, "adatom's_Hirshfeld_moment_muB": 3.36, "cell's_moment_muB": 3.4, "change_in_the_work_function_eV": -0.18, "adatom's_rough_share_of_the_motion_along_the_path": 0.26, "atoms_around_the_adatom_A": "Mo 0.00 0.00 0.00; Cu -0.54 2.06 -1.26; Cu -0.54 -2.24 -0.93; Cu 0.71 0.13 -2.49; Cu 1.84 -1.61 -1.19; Cu -1.68 0.08 -2.28; Cu 1.88 1.83 -1.19; Cu -2.90 -1.68 -1.17; Cu -2.94 1.89 -1.21; Cu 3.15 0.12 -2.41; Cu -0.51 -1.57 -3.77"}, "saddle of the hop in another direction": {"energy_over_the_lowest_site_eV": 1.256, "place": "a short bridge, on a row", "nearest_neighbours_A": "2 Cu at 2.55", "height_over_the_clean_slab's_outermost_atom_A": 2.22, "most_displaced_atom_of_the_slab": "Cu, by 0.03 Å", "adatom's_Bader_charge_e": 0.28, "adatom's_Hirshfeld_moment_muB": 4.73, "cell's_moment_muB": 5.14, "change_in_the_work_function_eV": -0.44, "adatom's_rough_share_of_the_motion_along_the_path": 0.97, "atoms_around_the_adatom_A": "Mo 0.00 0.00 0.00; Cu 1.24 0.00 -2.23; Cu -1.23 0.00 -2.23; Cu 0.00 -1.73 -3.43; Cu 0.00 1.73 -3.43; Cu 1.22 -3.44 -2.20; Cu -1.22 -3.44 -2.21; Cu 1.22 3.44 -2.20; Cu -1.22 3.44 -2.21; Cu -3.66 0.00 -2.20; Cu 3.66 0.00 -2.20"}, "saddle of the exchange": {"energy_over_the_lowest_site_eV": 0.018, "nearest_neighbours_A": "2 Cu at 2.53, 1 Cu at 2.56, 1 Cu at 2.57, 2 Cu at 2.78", "height_over_the_clean_slab's_outermost_atom_A": 0.9, "most_displaced_atom_of_the_slab": "Cu, by 1.25 Å, with its neighbours 2 Cu at 2.39, 3 Cu at 2.56, 1 Mo at 2.57 Å", "adatom's_Bader_charge_e": 0.44, "adatom's_Hirshfeld_moment_muB": 3.03, "cell's_moment_muB": 3.32, "change_in_the_work_function_eV": 0.01, "adatom's_rough_share_of_the_motion_along_the_path": 0.14, "atoms_around_the_adatom_A": "Mo 0.00 0.00 0.00; Cu 1.20 0.25 -2.22; Cu -1.20 0.25 -2.22; Cu 0.00 2.51 -0.48; Cu 0.00 -2.56 -0.20; Cu 2.23 -1.46 -0.82; Cu -2.23 -1.46 -0.82; Cu 2.33 1.85 -0.82; Cu -2.33 1.85 -0.82; Cu 0.00 -1.53 -3.42; Cu 0.00 1.98 -3.45; Cu 1.22 -3.26 -2.13; Cu -1.22 -3.26 -2.13; Cu 3.64 0.19 -2.07; Cu -3.64 0.19 -2.07"}, "end of the exchange": {"nearest_neighbours_A": "1 Cu at 2.52, 1 Cu at 2.55, 1 Cu at 2.58, 1 Cu at 2.60, 1 Cu at 2.62, 1 Cu at 2.63, 1 Cu at 2.66, 1 Cu at 2.82", "height_over_the_clean_slab's_outermost_atom_A": 0.33, "most_displaced_atom_of_the_slab": "Cu, by 2.67 Å, with its neighbours 1 Cu at 2.35, 1 Cu at 2.40, 1 Cu at 2.44, 1 Cu at 2.53, 1 Mo at 2.58 Å", "place": "in the place of the atom that it pushed out", "adatom's_Bader_charge_e": 0.52, "adatom's_Hirshfeld_moment_muB": 2.81, "cell's_moment_muB": 3.36, "change_in_the_work_function_eV": 0.03, "atoms_around_the_adatom_A": "Mo 0.00 0.00 0.00; Cu -2.50 -0.03 -0.35; Cu 2.53 0.06 -0.29; Cu 1.61 -1.82 0.88; Cu -1.22 1.69 -1.56; Cu 1.24 1.69 -1.56; Cu -1.21 -1.77 -1.52; Cu 1.26 -1.77 -1.53; Cu 0.02 -0.06 -2.82; Cu 0.02 3.36 -0.32; Cu 0.06 -3.47 -0.24; Cu -2.43 -0.06 -2.87; Cu 2.47 -0.06 -2.85; Cu -2.41 3.40 -0.32"}, "other site 1": {"energy_over_the_lowest_site_eV": 0.046, "place": "a hollow of the trough", "nearest_neighbours_A": "2 Cu at 2.60, 2 Cu at 2.61, 1 Cu at 2.63", "height_over_the_clean_slab's_outermost_atom_A": 1.44, "most_displaced_atom_of_the_slab": "Cu, by 0.12 Å", "adatom's_Bader_charge_e": 0.4, "adatom's_Hirshfeld_moment_muB": 3.64, "cell's_moment_muB": 3.71, "change_in_the_work_function_eV": -0.29, "atoms_around_the_adatom_A": "Mo 0.00 0.00 0.00; Cu -1.21 1.83 -1.40; Cu -1.21 -1.84 -1.40; Cu 1.23 1.83 -1.39; Cu 1.23 -1.83 -1.39; Cu 0.01 0.00 -2.63; Cu -2.42 0.00 -2.54; Cu 2.44 0.00 -2.54"}}, "clean_surface": {"work_function_eV": {"r²SCAN+rVV10": 4.35, "PBEsol": 4.4, "RPBE": 4.12}, "top_layer's_d_band_centre_from_the_Fermi_level_eV": {"r²SCAN+rVV10": {"Cu": -2.53}}}, "free_atom": {"moment_muB": {"r²SCAN+rVV10": 6.0, "PBEsol": 6.0, "RPBE": 6.0}}, "notes_on_the_results": {"doubts": ["The search met a structure in which the atom has gone beneath the surface, or displaced or reacted with its atoms, and which is 0.21 eV lower in r²SCAN+rVV10. So any barriers are those of a metastable adatom. In r²SCAN+rVV10 that structure is the exchange's end.", "At the lowest site one of the slab's atoms has moved by 1.1 Å, so the adatom is partly embedded or the surface has buckled under it."]}, "run_times": ["r²SCAN+rVV10 relaxation of a bulk metal in the DFT code (1 atoms): 8 s on 8 vCPUs (AMD EPYC).", "r²SCAN+rVV10 relaxation of a clean slab (84 atoms): 511 s on 16 vCPUs (AMD EPYC).", "search for sites and paths on the learned potential PET-MAD-S v1.6.0 (85 atoms): 408 s on 8 vCPUs (Intel Xeon).", "r²SCAN+rVV10 single points that steer the search in the DFT code, 9 runs (85 atoms): 86 to 424 s each on 16 vCPUs (AMD EPYC, AMD EPYC 9755, Intel Xeon).", "search for sites and paths on the learned potential PET-OMat-S v1.0.0, corrected to the DFT points so far, 6 runs (85 atoms): 202 to 397 s each on 8 vCPUs (AMD EPYC, Intel Xeon).", "r²SCAN+rVV10 points that settle a minimum, and its search for lower states, in the DFT code, 4 runs (85 atoms): 342 to 1,751 s each on 16 vCPUs (AMD EPYC, AMD EPYC 9755, Intel Xeon).", "r²SCAN+rVV10 points that settle a saddle, and its search for lower states, in the DFT code, 4 runs (85 atoms): 466 to 775 s each on 16 vCPUs (AMD EPYC, AMD EPYC 9R45).", "r²SCAN+rVV10 single point of a clean slab, with the search for lower states, in the DFT code (84 atoms): 800 s on 16 vCPUs (AMD EPYC).", "r²SCAN+rVV10 states of a free atom in the DFT code (1 atoms): 25 s on 8 vCPUs (AMD EPYC).", "r²SCAN+rVV10 single points for the adatom's vibrations in the DFT code, 2 runs (85 atoms): 742 to 766 s each on 16 vCPUs (AMD EPYC, Intel Xeon).", "PBEsol relaxation of a bulk metal in the DFT code (1 atoms): 7 s on 8 vCPUs (AMD EPYC).", "PBEsol relaxation of a clean slab, 2 runs (84 atoms): 38 to 407 s each on 16 vCPUs (Intel Xeon).", "PBEsol single point of a clean slab, with the search for lower states, in the DFT code (84 atoms): 238 s on 16 vCPUs (AMD EPYC).", "PBEsol states of a free atom in the DFT code (1 atoms): 10 s on 8 vCPUs (AMD EPYC).", "PBEsol points that settle a minimum, and its search for lower states, in the DFT code, 2 runs (85 atoms): 308 to 798 s each on 16 vCPUs (AMD EPYC, AMD EPYC 9755).", "PBEsol points that settle a saddle, and its search for lower states, in the DFT code, 4 runs (85 atoms): 384 to 988 s each on 16 vCPUs (AMD EPYC, Intel Xeon).", "RPBE relaxation of a bulk metal in the DFT code (1 atoms): 6 s on 8 vCPUs (AMD EPYC).", "RPBE relaxation of a clean slab, 2 runs (84 atoms): 22 to 521 s each on 16 vCPUs (AMD EPYC, Intel Xeon).", "RPBE single point of a clean slab, with the search for lower states, in the DFT code (84 atoms): 299 s on 16 vCPUs (AMD EPYC).", "RPBE states of a free atom in the DFT code (1 atoms): 9 s on 8 vCPUs (AMD EPYC).", "RPBE points that settle a minimum, and its search for lower states, in the DFT code, 2 runs (85 atoms): 877 to 1,076 s each on 16 vCPUs (Intel Xeon).", "RPBE points that settle a saddle, and its search for lower states, in the DFT code, 4 runs (85 atoms): 297 to 670 s each on 16 vCPUs (AMD EPYC, AMD EPYC 9R45, Intel Xeon).", "r²SCAN+rVV10 points that settle a saddle, and its search for lower states, in the DFT code (85 atoms): 48 s on one H100.", "PBEsol points that settle a saddle, and its search for lower states, in the DFT code (85 atoms): 34 s on one H100.", "RPBE points that settle a saddle, and its search for lower states, in the DFT code (85 atoms): 34 s on one H100."]}